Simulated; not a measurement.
{"formula": "Pd6AuSb2", "space_group": "C2/m", "property": "Bader charges", "method": {"name": "r²SCAN, with Bader's analysis of the density", "program": "our DFT code", "known_error": "In our tests on over 100 crystals, our DFT code's and VASP's mean charges of an element differed by 0.01 e in the median, and by about 0.3 e at most, in perchlorates, where our DFT code's match a calculation with all the electrons."}, "notes": ["Sites are numbered by element in the order of the structure's list, and are given only where an element's atoms differ by 0.05 e or more.", "A Bader charge is not an oxidation state: in a salt it's usually smaller, and in an alloy it also counts how the atoms share the space.", "Our own script averages the atoms' charges, and gives any maximum of the density on a bond between two like atoms of a non-metal or metalloid to those atoms.", "Electrons between the atoms, as in an electride, count as an atom's unless the density has a maximum there.", "The values leave out spin–orbit coupling."], "structure": {"cell": {"a": 8.881, "b": 4.009, "c": 8.623, "beta": 101.58}, "sites": [["Pd", "4i", 0.0146, 0, 0.3241], ["Pd", "4i", 0.3245, 0, 0.1084], ["Pd", "4i", 0.3435, 0, 0.4454], ["Au", "2a", 0, 0, 0], ["Sb", "4i", 0.3029, 0, 0.7476]], "relaxed_in": "r²SCAN", "starting_structure": "a calculated one from the Alexandria database"}, "values": {"mean_charges_e": {"Pd": -0.17, "Au": -0.25, "Sb": 0.63}, "charges_of_unlike_sites_e": {"Pd1": -0.18, "Pd2": -0.12, "Pd3": -0.21}, "mean_basin_volumes_Å3": {"Pd": 16.1, "Au": 18.8, "Sb": 17.5}}, "ground_state": {"method": "r²SCAN", "program": "our DFT code", "energy_above_hull_meV_per_atom": 70, "magnetic_order": "none"}, "run_times": {"this_property": ["Our DFT code, r²SCAN single point with Bader charges (9 atoms, 576 k-points): 13 s on 16 vCPUs (Intel Xeon)."]}}